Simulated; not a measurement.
{"formula": "KTlTcBr6", "space_group": "P-31c", "property": "electric field gradients and quadrupole couplings", "method": {"name": "r²SCAN+rVV10", "program": "dft", "known_error": "In our tests on 74 crystals, none a known magnet or with a U, 83 quadrupole couplings lay typically 10% from the measured ones, but small ones can be far off, and in four salts with nearly degenerate d orbitals Fe's Mössbauer splittings were mostly 1.6 to 3 times too large."}, "notes": ["The gradients are for atoms at rest. Vzz is the tensor's principal value of largest size. A coupling is the size of eQVzz/h, for the isotope's tabulated quadrupole moment Q (Stone, IAEA, INDC(NDS)-0833, 2021).", "Spin–orbit coupling is left out, which can move the gradients at and beside Tl. In our tests it moved some heavy elements' by next to nothing, and Bi's in Bi₂Se₃ by over half.", "We haven't compared a gradient at Tl with measurement, so the known error doesn't cover it.", "The gradients are those of the magnetic state, whose order, uneven filling of the orbitals or slight distortion can give a site a gradient or an asymmetry that the structure's symmetry forbids. Where it makes a site's atoms differ, the largest is given. An NQR line leaves out the hyperfine field of that order, which would split it.", "The remaining notes are on the crystal's structure and ground state.", "Without a U, the gap in r²SCAN+rVV10 of a compound with moments on an open d shell can be several times too narrow.", "r²SCAN+rVV10 can choose the wrong magnetic order, or give one to a crystal that really has none."], "structure": {"cell": {"a": 7.76, "c": 11.879}, "sites": [["K", "2c", "1/3", "2/3", 0.25], ["Tl", "2b", 0, 0, 0], ["Tc", "2d", "2/3", "1/3", 0.25], ["Br", "12i", 0.0692, 0.4019, 0.6266]], "relaxed_in": "r²SCAN+rVV10", "starting_structure": "a calculated one from the Alexandria database"}, "values": {"sites": {"K": {"Vzz_1e21_V_per_m2": 1.13, "asymmetry": 0.0, "isotope": "39K", "quadrupole_coupling_size_MHz": 1.65, "highest_NQR_line_MHz": 0.824}, "Tl": {"Vzz_1e21_V_per_m2": 4.58, "asymmetry": 0.0}, "Tc": {"Vzz_1e21_V_per_m2": 0.025, "asymmetry": 0.0, "isotope": "99Tc", "quadrupole_coupling_size_MHz": 0.077, "highest_NQR_line_MHz": 0.013}, "Br": {"Vzz_1e21_V_per_m2": 33.8, "asymmetry": 0.17, "Vzz_axis": "towards a neighbouring Tc", "isotope": "79Br", "quadrupole_coupling_size_MHz": 252, "highest_NQR_line_MHz": 127}}}, "ground_state": {"method": "r²SCAN+rVV10", "program": "dft", "energy_above_hull_meV_per_atom": 90, "magnetic_order": "antiferromagnetic"}, "notes_on_the_results": {"notes": ["By Löwdin's projections, Br's p orbital along the axis of Vzz holds 1.59 electrons, and the two across it 1.90 each on average. These counts move charge from anions to cations, so they compare only between sites with like neighbours, and to about 0.03 electron. In our tests such counts followed large changes of a gradient, but not always those of about 10%."]}, "run_times": {"this_property": ["r²SCAN+rVV10 single point with electric field gradients (18 atoms, 81 k-points, spin-polarised): 50 s on 16 vCPUs (Intel Xeon).", "r²SCAN+rVV10 single point (18 atoms, 81 k-points, spin-polarised): 65 s on 16 vCPUs (Intel Xeon).", "Together these used 31 vCPU-minutes."]}}